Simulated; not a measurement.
{"material": "amorphous SiO₂/largely crystalline HfO₂ with an oxide layer of 50% Li and 50% Nb", "family": "dipole layers between amorphous silica and largely crystalline hafnia", "design": {"dopant": "Li", "codopant": "Nb", "share": 50}, "added_cations_1e14_per_cm2": {"Li": 3.63, "Nb": 3.63}, "method": "Learned potentials made this structure. NEP89 quenched the two films, and PET-MAD relaxed them, and then, with every mass set to 25 u, melted the middle of the stack at 5000 K, held it at 3200 K for 4.5 ps, cooled it to 1400 K in 9 ps and then to 100 K, and relaxed it. r²SCAN at 500 eV (PAW, Γ point, dipole correction) then relaxed it for up to 12 steps, towards 0.12 eV/Å. Atoms tagged 0 stayed where the potentials put them, and those tagged 2 moved as one body. The undoped stacks' and crystalline oxides' values were calculated beforehand in the DFT code, with the same PAW files. A threshold shift is the vacuum step of a blank, which is the same stack with a layer of HfO₂, less this stack's.", "check_against_measurements": "This method missed its check: for six elements, differences between mean shifts were 0.32 V off, where 0.25 was allowed and predicting no change gives 0.44. That supports a large change's direction, and not its size. The other quantities are unchecked. No measured shift was compared for Li. No measured shift was compared for Nb.", "limits": "There is no silicon channel, gate metal or fixed charge, and the layer was put at the interface by hand. The potentials have no explicit long-range electrostatics. PET-MAD's energies favour large dipoles more than r²SCAN's do, so it probably exaggerates differences between layers. The slab's free faces can set its gap. The melt's height is fixed by an assumed volume for each oxide, which the added thickness mostly repeats.", "note": "This is one small glass. Its step scatters from glass to glass by 0.6 to 1.2 V, depending on the layer, so only the mean of many is a prediction. A state's shares are as the DFT code divides it among the atoms, and another division would give other shares.", "zero_of_the_shifts": "The blank only adds HfO₂ to HfO₂, which should shift nothing, yet its vacuum step lies 0.26 ± 0.05 V from that of the stack with no layer, for an unknown cause. So the zero of these shifts is unsure by about that much, and those from the blank were mostly more negative than the measured ones.", "threshold_shift_of_all_cells_V": {"mean": -0.575, "standard_error": 0.079, "cells": 125, "mean_from_the_stack_with_no_layer": -0.315}, "r2SCAN": {"vacuum_step_hafnia_less_silica_eV": -1.068, "slab_gap_eV": 3.042, "highest_filled_state_shares": {"Si": 0.04, "O": 0.93, "Hf": 0.0, "Nb": 0.0, "Li": 0.03}, "lowest_empty_state_shares": {"Si": 0.0, "O": 0.32, "Hf": 0.04, "Nb": 0.64, "Li": 0.0}, "threshold_shift_V": 0.107, "largest_force_left_eV_per_angstrom": 0.065, "dopants": {"Li": {"effective_coordination_number": 3.17, "oxygen_bond_angstrom": 1.938, "share_of_its_oxygens_on_Si": 0.5, "share_of_its_oxygens_on_Hf": 0.33}, "Nb": {"effective_coordination_number": 4.71, "oxygen_bond_angstrom": 1.927, "share_of_its_oxygens_on_Si": 0.33, "share_of_its_oxygens_on_Hf": 0.5}}, "Si_O_Si_bridges": 43, "oxygens_on_one_Si": 10, "O_O_bonds": 0}, "structure_from_the_learned_potentials": {"cell_angstrom": [10.5, 10.5, 29.0], "elements": "Si O Si O O Si Si O Si O O O O Si O Si O O O O Si O Si O O Si Si Si O O O O Si O O Si O O O Si O O O Si O Si O O O O O O O Si Si O O O O O O O Si Si Si O Si O O Si O O Hf Hf Hf Hf Hf O O O Hf Hf O Hf Hf O O O O O O Hf O O O O O O Hf Hf O Hf O O O O O O Hf O O O Hf O Hf O Hf Hf O O O O O Hf O Hf O O O O O Hf Hf O Hf Hf O O O O O O O O Nb O Nb Li Li O O Li O Li O O Nb O O O O O O Nb", "tags": "11110010100100000000010111100001010100101010001010110011000111111111001122212222211122112112121211111212111212122212112122121212122112212111212211111111111111111111", "positions_angstrom": [[8.651, 6.641, 11.007], [3.706, 8.367, 12.186], [7.195, 3.624, 14.864], [9.411, 0.343, 15.305], [0.617, 8.298, 5.971], [5.634, 7.336, 8.651], [5.104, 7.735, 11.705], [6.863, 6.361, 9.101], [8.764, 9.798, 11.306], [8.092, 10.269, 8.047], [0.619, 5.64, 6.106], [5.115, 7.98, 10.088], [3.835, 1.949, 5.48], [0.667, 4.243, 6.936], [4.625, 6.351, 7.825], [8.202, 0.136, 6.452], [4.425, 3.103, 7.722], [7.179, 9.641, 5.64], [0.771, 4.534, 8.535], [8.822, 2.155, 8.681], [4.677, 1.736, 8.56], [5.143, 6.157, 12.063], [8.435, 2.931, 7.314], [2.154, 9.193, 10.077], [6.187, 8.368, 12.774], [0.849, 6.716, 12.25], [2.673, 1.493, 10.934], [1.352, 7.004, 6.566], [7.817, 1.752, 6.33], [5.42, 7.312, 5.479], [9.778, 3.491, 6.614], [10.18, 9.924, 10.54], [3.579, 0.453, 6.123], [2.748, 2.86, 11.801], [2.006, 3.444, 6.504], [2.411, 9.147, 11.684], [9.753, 10.49, 5.972], [1.272, 7.04, 8.2], [2.622, 0.244, 12.02], [5.799, 8.831, 6.045], [8.003, 2.351, 14.166], [2.869, 7.014, 6.018], [1.334, 4.47, 19.853], [7.788, 0.97, 9.095], [6.238, 1.427, 8.884], [0.658, 9.84, 6.468], [7.555, 5.49, 11.403], [2.009, 0.063, 5.914], [9.545, 6.267, 9.628], [0.725, 9.852, 8.077], [7.803, 0.377, 10.582], [8.802, 10.399, 12.83], [3.978, 0.544, 7.701], [3.627, 3.347, 6.326], [8.33, 0.741, 14.17], [1.43, 1.239, 9.911], [5.976, 8.555, 7.638], [4.214, 4.76, 5.727], [7.401, 4.099, 7.837], [9.744, 6.501, 12.214], [6.91, 0.114, 14.64], [3.995, 1.65, 10.016], [6.259, 5.005, 12.275], [0.661, 5.992, 9.321], [4.011, 3.172, 12.79], [1.382, 6.129, 10.772], [0.96, 10.196, 9.608], [2.961, 1.337, 16.117], [4.566, 9.791, 5.562], [4.319, 6.324, 6.222], [5.736, 3.197, 15.524], [1.165, 8.324, 12.316], [6.882, 4.423, 21.989], [9.47, 2.67, 23.088], [4.219, 9.672, 23.08], [7.906, 4.391, 18.051], [9.472, 9.669, 23.085], [8.323, 0.923, 23.513], [5.473, 6.171, 21.505], [2.752, 6.172, 21.7], [1.636, 4.423, 21.992], [5.219, 6.178, 19.408], [4.107, 4.396, 19.703], [2.623, 4.464, 18.266], [9.469, 6.168, 23.087], [5.514, 4.426, 23.464], [1.427, 0.778, 19.69], [1.461, 2.627, 18.022], [0.263, 7.925, 23.454], [10.36, 7.561, 15.577], [4.102, 1.888, 13.836], [1.636, 7.923, 21.984], [3.96, 2.84, 17.718], [8.322, 4.423, 23.516], [1.124, 9.648, 17.58], [0.262, 4.418, 23.462], [2.537, 4.403, 16.136], [3.739, 6.16, 17.991], [5.19, 9.711, 19.386], [5.335, 2.774, 19.4], [9.359, 4.414, 19.52], [6.885, 7.918, 21.986], [1.201, 6.076, 17.745], [2.749, 2.675, 21.704], [4.627, 9.164, 15.171], [6.614, 0.929, 19.879], [4.127, 7.976, 19.584], [0.224, 2.665, 21.506], [10.459, 2.633, 19.377], [8.004, 6.169, 21.694], [2.619, 7.64, 16.073], [5.47, 2.681, 21.504], [6.886, 0.923, 21.986], [2.749, 9.673, 21.692], [10.442, 9.626, 19.349], [5.512, 0.924, 23.453], [7.894, 0.907, 18.261], [7.743, 7.906, 18.065], [8.323, 7.916, 23.513], [9.335, 0.844, 19.704], [7.998, 2.674, 21.699], [3.072, 7.926, 23.511], [6.655, 4.403, 19.838], [4.22, 2.674, 23.09], [8.062, 4.392, 15.976], [1.633, 0.922, 21.986], [9.288, 7.932, 19.566], [3.072, 0.921, 23.512], [6.677, 2.612, 17.93], [0.221, 9.674, 21.5], [5.513, 7.923, 23.457], [1.52, 6.223, 15.562], [10.386, 6.19, 19.33], [3.072, 4.426, 23.521], [4.221, 6.173, 23.09], [2.682, 7.924, 18.092], [5.472, 9.668, 21.497], [6.529, 9.755, 17.902], [3.595, 9.796, 17.955], [9.126, 2.54, 17.854], [0.228, 6.168, 21.507], [6.866, 4.775, 13.756], [0.263, 0.918, 23.46], [7.995, 9.67, 21.704], [2.761, 1.093, 18.078], [6.55, 6.118, 17.935], [6.248, 8.852, 14.664], [8.602, 6.346, 15.754], [3.244, 0.047, 14.622], [9.01, 6.224, 17.748], [6.607, 7.955, 19.805], [8.238, 5.626, 8.306], [5.377, 3.632, 11.97], [5.926, 4.732, 8.501], [9.059, 9.663, 17.726], [8.276, 8.247, 11.069], [3.854, 3.003, 15.505], [3.669, 4.242, 13.954], [1.348, 7.937, 19.716], [1.421, 9.86, 14.771], [7.325, 7.885, 15.907], [1.419, 6.035, 13.58], [4.089, 1.092, 19.503], [0.151, 9.433, 15.86]]}, "structure_after_r2SCAN": {"cell_angstrom": [10.5, 10.5, 29.0], "elements": "Si O Si O O Si Si O Si O O O O Si O Si O O O O Si O Si O O Si Si Si O O O O Si O O Si O O O Si O O O Si O Si O O O O O O O Si Si O O O O O O O Si Si Si O Si O O Si O O Hf Hf Hf Hf Hf O O O Hf Hf O Hf Hf O O O O O O Hf O O O O O O Hf Hf O Hf O O O O O O Hf O O O Hf O Hf O Hf Hf O O O O O Hf O Hf O O O O O Hf Hf O Hf Hf O O O O O O O O Nb O Nb Li Li O O Li O Li O O Nb O O O O O O Nb", "tags": "11110010100100000000010111100001010100101010001010110011000111111111001122212222211122112112121211111212111212122212112122121212122112212111212211111111111111111111", "positions_angstrom": [[8.761, 6.642, 10.992], [3.783, 8.384, 12.191], [7.482, 3.619, 14.665], [9.698, 0.377, 15.184], [0.617, 8.298, 5.971], [5.634, 7.336, 8.651], [5.186, 7.778, 11.68], [6.863, 6.361, 9.101], [8.835, 9.775, 11.256], [8.092, 10.269, 8.047], [0.619, 5.64, 6.106], [5.124, 8.012, 10.066], [3.835, 1.949, 5.48], [0.667, 4.243, 6.936], [4.625, 6.351, 7.825], [8.202, 0.136, 6.452], [4.425, 3.103, 7.722], [7.179, 9.641, 5.64], [0.771, 4.534, 8.535], [8.822, 2.155, 8.681], [4.677, 1.736, 8.56], [5.284, 6.202, 12.029], [8.435, 2.931, 7.314], [2.227, 9.201, 10.061], [6.301, 8.461, 12.673], [0.955, 6.667, 12.193], [2.702, 1.492, 10.928], [1.352, 7.004, 6.566], [7.817, 1.752, 6.33], [5.42, 7.312, 5.479], [9.778, 3.491, 6.614], [10.246, 9.898, 10.506], [3.579, 0.453, 6.123], [2.816, 2.884, 11.751], [2.006, 3.444, 6.504], [2.476, 9.141, 11.671], [9.753, 10.49, 5.972], [1.272, 7.04, 8.2], [2.653, 0.244, 12.01], [5.799, 8.831, 6.045], [8.305, 2.364, 13.966], [2.869, 7.014, 6.018], [1.767, 4.469, 19.613], [7.788, 0.97, 9.095], [6.238, 1.427, 8.884], [0.658, 9.84, 6.468], [7.68, 5.474, 11.289], [2.009, 0.063, 5.914], [9.598, 6.287, 9.598], [0.725, 9.852, 8.077], [7.849, 0.359, 10.575], [8.945, 10.325, 12.784], [3.978, 0.544, 7.701], [3.627, 3.347, 6.326], [8.575, 0.756, 14.088], [1.466, 1.242, 9.9], [5.976, 8.555, 7.638], [4.214, 4.76, 5.727], [7.401, 4.099, 7.837], [9.843, 6.477, 12.204], [7.149, 0.196, 14.628], [4.031, 1.615, 10.023], [6.37, 5.01, 12.126], [0.694, 5.986, 9.299], [4.193, 3.178, 12.59], [1.461, 6.098, 10.716], [1.023, 10.192, 9.593], [3.317, 1.309, 15.909], [4.566, 9.791, 5.562], [4.319, 6.324, 6.222], [6.068, 3.136, 15.354], [1.246, 8.277, 12.276], [7.341, 4.415, 21.732], [9.928, 2.661, 22.83], [4.678, 9.664, 22.823], [8.341, 4.391, 17.805], [9.93, 9.661, 22.828], [8.781, 0.915, 23.256], [5.932, 6.162, 21.247], [3.21, 6.164, 21.443], [2.094, 4.414, 21.734], [5.65, 6.176, 19.155], [4.559, 4.383, 19.457], [3.064, 4.457, 18.049], [9.927, 6.16, 22.83], [5.972, 4.417, 23.207], [1.884, 0.748, 19.444], [1.892, 2.62, 17.809], [0.721, 7.916, 23.196], [10.721, 7.565, 15.388], [4.393, 1.885, 13.598], [2.094, 7.915, 21.726], [4.379, 2.806, 17.491], [8.78, 4.414, 23.258], [1.539, 9.573, 17.349], [0.721, 4.41, 23.204], [2.914, 4.363, 15.95], [4.164, 6.156, 17.749], [5.635, 9.71, 19.134], [5.793, 2.76, 19.146], [9.788, 4.408, 19.285], [7.343, 7.909, 21.728], [1.618, 6.058, 17.522], [3.207, 2.666, 21.446], [4.942, 9.157, 15.133], [7.078, 0.926, 19.613], [4.572, 7.977, 19.319], [0.683, 2.656, 21.248], [10.883, 2.637, 19.126], [8.462, 6.16, 21.436], [3.0, 7.589, 15.817], [5.928, 2.672, 21.247], [7.344, 0.914, 21.728], [3.207, 9.665, 21.435], [10.883, 9.599, 19.111], [5.97, 0.916, 23.195], [8.345, 0.903, 17.983], [8.176, 7.886, 17.822], [8.781, 7.907, 23.256], [9.786, 0.839, 19.422], [8.456, 2.666, 21.442], [3.531, 7.918, 23.253], [7.105, 4.395, 19.574], [4.678, 2.666, 22.833], [8.392, 4.415, 15.721], [2.092, 0.914, 21.729], [9.724, 7.917, 19.33], [3.531, 0.913, 23.254], [7.12, 2.597, 17.668], [0.68, 9.665, 21.243], [5.972, 7.915, 23.199], [1.867, 6.185, 15.394], [10.816, 6.177, 19.097], [3.53, 4.418, 23.264], [4.679, 6.165, 22.832], [3.117, 7.934, 17.833], [5.93, 9.66, 21.24], [6.97, 9.747, 17.654], [4.032, 9.805, 17.725], [9.571, 2.558, 17.592], [0.686, 6.16, 21.249], [7.013, 4.719, 13.574], [0.721, 0.909, 23.202], [8.454, 9.662, 21.446], [3.203, 1.092, 17.873], [6.973, 6.115, 17.683], [6.542, 8.908, 14.552], [8.949, 6.359, 15.46], [3.548, 0.033, 14.417], [9.442, 6.206, 17.499], [7.049, 7.949, 19.554], [8.239, 5.621, 8.324], [5.492, 3.675, 11.688], [5.931, 4.734, 8.528], [9.503, 9.63, 17.481], [8.36, 8.227, 11.037], [4.194, 2.968, 15.3], [3.981, 4.242, 13.782], [1.801, 7.923, 19.475], [1.718, 9.892, 14.578], [7.708, 7.898, 15.674], [1.599, 5.916, 13.435], [4.542, 1.088, 19.291], [0.466, 9.426, 15.676]]}, "run_times": ["melt and quench of 2 cells with the learned potential PET-MAD, 64 runs (164 atoms): 2,127 to 5,883 s each on 4 vCPUs (AMD EPYC, Intel Xeon).", "r²SCAN relaxation, 125 runs (164 atoms): 100 to 627 s each on 16 vCPUs (AMD EPYC, Intel Xeon).", "HSE06 single point, 4 runs (164 atoms): 667 to 823 s each on 16 vCPUs (AMD EPYC, Intel Xeon)."]}